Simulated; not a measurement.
{"material": "amorphous As₄₆Si₂₁Se₃₃", "nominal_atomic_percent": {"As": 46.0, "Se": 33.0, "Si": 21.0}, "how_its_cells_were_made": "A learned potential (a NEP) cooled 6 melts of about 100 atoms (starting temperature 1200 K) at 0.7 K/ps, under 0.3 GPa, and another, PET-MAD, annealed them. VASP, in r²SCAN+rVV10 without spin, then relaxed each glass's atoms and volume at 0 K. The melts were cooled under a load, which was chosen to bring six trial glasses near their measured densities. So fast a quench leaves more disorder than a real glass has, and the composition may really crystallise or unmix.", "cell": "Number 4 of 6. One cell's values scatter about the glass's.", "atoms_in_the_cell": {"As": 46, "Se": 33, "Si": 21}, "structure": {"method": "A learned potential's quench, last relaxed in r²SCAN+rVV10 by our DFT code.", "cubic_cell_side_angstrom": 14.033, "positions_angstrom": {"As": [[9.06, 2.77, 11.77], [10.39, 1.39, 10.25], [10.33, 6.02, 3.19], [0.9, 2.8, 7.42], [6.6, 11.75, 11.53], [9.77, 9.47, 9.01], [7.51, 5.15, 1.58], [11.13, 5.85, 0.85], [0.38, 12.74, 7.74], [8.17, 7.21, 2.77], [9.09, 3.87, 3.08], [5.75, 1.77, 13.0], [3.23, 6.81, 14.03], [2.67, 10.32, 6.4], [9.8, 11.88, 2.72], [13.28, 12.95, 4.2], [5.61, 4.23, 12.74], [11.1, 2.54, 1.11], [6.73, 13.19, 1.15], [12.02, 1.38, 4.82], [12.05, 12.78, 2.01], [4.99, 10.59, 10.05], [8.95, 0.04, 3.54], [9.5, 2.12, 8.03], [1.59, 3.81, 11.94], [10.21, 14.02, 5.73], [3.36, 9.9, 11.78], [7.23, 1.27, 11.15], [5.15, 10.79, 6.49], [13.34, 0.33, 9.27], [12.28, 11.47, 7.53], [7.38, 1.55, 0.83], [9.52, 5.6, 6.56], [3.42, 7.93, 6.74], [2.61, 2.66, 13.84], [7.95, 4.14, 5.28], [5.11, 12.55, 13.4], [3.8, 4.49, 5.58], [4.84, 5.8, 3.74], [4.11, 4.51, 0.61], [10.32, 11.88, 9.11], [12.21, 3.07, 10.15], [6.16, 9.36, 4.72], [12.55, 2.23, 7.81], [1.51, 9.56, 10.15], [11.39, 11.87, 5.29]], "Se": [[13.64, 6.84, 12.07], [7.05, 7.78, 6.34], [3.8, 12.62, 9.35], [0.87, 2.29, 3.35], [7.18, 1.52, 7.7], [13.23, 7.65, 8.21], [1.19, 5.07, 8.21], [11.7, 8.23, 1.15], [0.38, 6.45, 4.71], [3.83, 6.41, 10.14], [2.81, 12.43, 2.96], [5.83, 12.82, 5.33], [0.83, 12.79, 11.68], [7.17, 4.95, 9.35], [6.53, 7.8, 12.21], [10.05, 13.33, 13.05], [0.43, 5.32, 1.36], [10.97, 5.13, 9.93], [1.46, 1.44, 9.37], [8.73, 11.07, 7.53], [11.23, 8.41, 5.45], [2.86, 8.73, 2.89], [8.85, 9.96, 13.89], [4.18, 2.85, 9.4], [13.22, 1.8, 0.1], [12.07, 10.05, 11.84], [4.65, 1.6, 3.14], [13.9, 10.33, 3.99], [2.78, 0.85, 5.94], [5.17, 10.4, 0.57], [11.71, 4.71, 6.08], [0.77, 9.86, 14.02], [9.0, 5.57, 13.78]], "Si": [[4.01, 13.76, 4.35], [0.27, 10.6, 11.9], [2.93, 2.54, 4.38], [9.49, 1.44, 13.7], [8.82, 12.16, 0.57], [7.02, 6.22, 4.65], [1.65, 11.89, 9.68], [13.0, 8.61, 13.4], [2.02, 6.01, 6.24], [6.46, 2.76, 9.47], [4.24, 7.96, 4.51], [1.25, 5.77, 13.27], [11.07, 0.81, 2.76], [0.75, 3.07, 1.2], [4.21, 7.66, 12.01], [3.81, 4.33, 11.14], [2.07, 10.52, 4.1], [12.68, 6.77, 6.15], [11.68, 9.16, 7.56], [6.75, 9.92, 13.03], [9.26, 4.41, 8.6]]}}, "density": {"method": "The volume that VASP's r²SCAN+rVV10 gave after the learned potential's quench.", "known_error": "It was about 4% under the measured density in 32 chalcogenide glasses and films.", "g_per_cm3": 3.99}, "thermal_conductivity": {"method": "Calculated by the harmonic theory of Allen and Feldman, in r²SCAN+rVV10 without spin, by our plane-wave PAW DFT code. That relaxed the cell's atoms again at its volume, to 0.003 eV/Å, and found its force constants by perturbation theory, at 300 eV and Γ. They were interpolated to 4×4×4 wavevectors, with the long-ranged forces of the Born charges. A mode's diffusivity sums its couplings to the others by the heat flux, and we gave that sum's delta function a Gaussian's standard deviation of 0.51 meV, which is four spacings of the lower half of the modes. The modes have Bose–Einstein statistics, and the structure is frozen at every temperature. Anharmonicity, the long free paths of sound waves, any electrons' heat and a film's interfaces are left out.", "known_error": "It usually reads low, and it failed its check on changes. For about 35 chalcogenide glasses and films at room temperature, it gave a median of about 0.75 of the measured value, and 0.6 to 1.15 for eight in ten. Most bulk selenides read about 0.7, as did Ge₂Sb₂Te₅, the best-measured film, while one laboratory's films and two Te-rich glasses mostly read high. It followed the changes among bulk Ge–Ga–Se glasses, but among like tellurides it did worse than assuming none. Other temperatures are unchecked, and many such glasses soften or crystallise below 600 K.", "at_300_k_w_per_m_k": 0.156, "along_x_y_and_z_at_300_k_w_per_m_k": [0.163, 0.196, 0.11], "by_temperature_w_per_m_k": {"100 K": 0.135, "150 K": 0.146, "200 K": 0.151, "250 K": 0.155, "300 K": 0.156, "400 K": 0.159, "500 K": 0.16, "600 K": 0.16}}, "dielectric_response": {"method": "Perturbation theory in r²SCAN+rVV10 by our DFT code, on one shifted k-point, with the ions' part from the harmonic modes at Γ. One soft mode can dominate that part in a cell.", "known_error": "These weren't checked against measurements, and defect levels in a quenched cell's gap can inflate them. In 99 chalcogenide cells the electronic constant was a median 6% above that of a method in VASP, and the static one 9%.", "electronic_dielectric_constant": 7.77, "static_dielectric_constant": 10.2, "mean_born_charges_e": {"As": 0.05, "Se": -1.38, "Si": 2.06}}, "run_times": ["r²SCAN+rVV10 relaxation, perturbation theory with a field and Allen–Feldman sums in our DFT code (100 atoms): 1,058 s on 16 vCPUs (AMD EPYC)."]}